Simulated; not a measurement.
{"title": "Dissociative adsorption, on bare Pt(111): Ni(CO)₄ dissociates at its bond to CO", "sort": "dissociative adsorption", "process": "Steps of this sort occur in chemical vapour and atomic layer deposition. These molecules and this surface are one of many combinations that were calculated for comparison, and need not be a working process.", "equation": "Ni(CO)₄ → Ni(CO)₃* + CO*", "notation": "A star marks what is bound to the surface. CO is carbonyl.", "surface": "bare Pt(111)", "molecules": ["Ni(CO)₄, tetracarbonylnickel"], "series": [{"series": "on several surfaces: Ni(CO)₄ dissociates at its bond to CO", "what_changes": "the surface", "here": "bare Pt(111)"}], "method": {"slab": "The slab was cut from the bulk crystal, with 4 atomic layers. The lowest 2 are held at the bulk's places. The cell has r²SCAN+rVV10's own lattice constants. For this record DFT relaxed all but the 32 held atoms of the slab's 64 (Pt₆₄), in a periodic cell of 11.10 by 11.10 Å at 120° (1.07 nm²) that is 27.5 Å high.", "dft": "Plane-wave PAW DFT in our DFT code, with a cutoff of 570 eV (around which the plane waves fade out), a 3×3 mesh of k-points centred on Γ, Gaussian smearing of 0.2 eV and a dipole correction. Each gas is one molecule in a box, at the same cutoff. Structures were converged on r²SCAN+rVV10's own forces, to 0.03 eV/Å unless a doubt says otherwise, by our optimiser, in which a learned potential only chooses the next point. Each energy is then a single point with a search for lower electronic states, magnetic ones included. The values in rev-vdW-DF2 and RPBE are such single points on r²SCAN+rVV10's structures, and not those methods' own minima or saddles. RPBE has no dispersion term, so can put a state that dispersion binds, as it does a large adsorbed molecule, far too high.", "search": "Paths were searched with the potential PET-MAD (PET-MAD-S 1.6, learned from r²SCAN without spin), with D3(BJ) added. From 6 choices of reacting atoms it relaxed 197 poses with the bonds half made, tried to climb from 20 of them to saddles, and drove the bonds from 20 other starts, and found 39 paths, repeats included. The choices were of these sorts: over one Pt atom; with the molecule's Ni brought to a Pt atom bonded to nine Pt, and its C to a Pt atom bonded to nine Pt; with only the ligand brought to a Pt atom bonded to nine Pt. A second learned potential made 133 further searches for saddles and relaxed 200 poses of the adsorbed gas. The path that is given began as the second potential's proposal. 10 of the lowest paths were then tried in DFT. The record gives one that runs downhill from the gas if there is one, and otherwise the lowest, preferring those without side reactions. Each saddle has a negative curvature in DFT, and was followed down on both sides. A lower path, or another reaction altogether, may exist. Any barrier between the gas and the path's start wasn't searched for in DFT.", "zero_point_terms": "They are harmonic, from the vibrations of 10 atoms at and around the reacting bonds, with all the others held. Each is for r²SCAN+rVV10's own states, and needn't suit a method whose value is between others.", "warnings": "The optimiser's points go through the program's interface for dynamics, which can warn of a trajectory's energy whenever the search jumps to an unrelated structure. A real change of electronic state at a given structure shows against its single point, and is then listed as a doubt."}, "known_errors": ["This sort of step missed our check against measurements. Against 10 barriers from the gas to the dissociation of H₂, CH₄ and NH₃ on elemental metals, derived from experiments, r²SCAN+rVV10 was off by 0.34 eV on average (55% of their mean size), and too low in 9. Of 24 differences over 0.3 eV between those cases, r²SCAN+rVV10 had the right sign in 24, and was off by 0.26 eV (35%) on average. Most of the references are for a rigid face, where ours relaxes. That of H₂ on Ru is on the way in from the gas, where ours is a later saddle. No precursor was checked.", "In 97 random steps of this kind, searched with one potential, a second search with twice the tries found a path more than 0.1 eV lower, or one with no barrier, in 16, where barriers averaged 0.9 eV. Three slower ones hadn't ended, and neither search can find a mechanism that wasn't among its routes.", "On our structures, mostly of non-metals, VASP's single points repeated 133 of r²SCAN+rVV10's barriers to 0.008 eV on average (1% of their mean size), and 159 reaction energies to 0.012 eV (1%). A finer k-mesh moved such values by under 0.01 eV on average (under 1%), and by 0.17 eV at most.", "Energies are electronic ones, extrapolated to no smearing, with no zero-point, thermal or entropy terms and no spin–orbit coupling. They hold for this slab and coverage, and the slab's size wasn't varied for this case."], "doubts": ["Some of these results are doubtful; see the notes after them."], "reacting_bonds": {"site_and_mechanism": "with only the ligand brought to a Pt atom bonded to nine Pt (as the search began, since a pair that it drew together doesn't meet on the path)", "bonds_to_break": ["Ni65–C68"], "pairs_that_the_search_drew_together": ["C68–Pt60"]}, "outcome": "One saddle was found on the path.", "values": [{"quantity": "barrier", "definition": "The energy of the saddle less that of the path's start.", "eV": {"r²SCAN+rVV10": 0.03, "rev-vdW-DF2": 0.04, "RPBE": 0.03}, "agreement": "The slab's 2 methods with dispersion span 0.01 eV.", "zero_point_term_to_add_eV": {"r²SCAN+rVV10": 0.0}}, {"quantity": "saddle's energy from the gas", "definition": "The energy of the saddle less that of the reactants apart. It's negative where the saddle lies below the gas's level.", "eV": {"r²SCAN+rVV10": -3.36, "rev-vdW-DF2": -2.74, "RPBE": -1.16}, "agreement": "The slab's 2 methods with dispersion agree on the sign, and span 0.62 eV, or 18% of r²SCAN+rVV10's value. RPBE, without dispersion, has the same sign as r²SCAN+rVV10.", "zero_point_term_to_add_eV": {"r²SCAN+rVV10": 0.01}}, {"quantity": "reverse barrier", "definition": "The energy of the saddle less that of the path's end.", "eV": {"r²SCAN+rVV10": 0.31, "rev-vdW-DF2": 0.32, "RPBE": 0.37}, "agreement": "The slab's 2 methods with dispersion span 0.01 eV, or 3% of r²SCAN+rVV10's value.", "zero_point_term_to_add_eV": {"r²SCAN+rVV10": -0.01}}, {"quantity": "adsorption energy", "definition": "The energy of the path's start less that of the reactants apart. It's negative where the gas binds, before it reacts. Only places near the reacting sites were searched.", "eV": {"r²SCAN+rVV10": -3.39, "rev-vdW-DF2": -2.78, "RPBE": -1.19}, "agreement": "The slab's 2 methods with dispersion agree on the sign, and span 0.61 eV, or 18% of r²SCAN+rVV10's value. RPBE, without dispersion, has the same sign as r²SCAN+rVV10.", "zero_point_term_to_add_eV": {"r²SCAN+rVV10": 0.01}}, {"quantity": "reaction energy", "definition": "The energy of the path's end less that of the reactants apart. It's negative where the step releases energy. The product is the minimum in which this path ends, and may not be the lowest.", "eV": {"r²SCAN+rVV10": -3.67, "rev-vdW-DF2": -3.06, "RPBE": -1.52}, "agreement": "The slab's 2 methods with dispersion agree on the sign, and span 0.61 eV, or 17% of r²SCAN+rVV10's value. RPBE, without dispersion, has the same sign as r²SCAN+rVV10.", "zero_point_term_to_add_eV": {"r²SCAN+rVV10": 0.02}}, {"quantity": "reaction energy to the lowest product found", "definition": "The same equation's energy, to the lowest product of a separate search over sites and conformers, which a learned potential proposed and DFT relaxed. No path to that product was calculated. This case's series take this value. Its route or site, before it relaxed: with only the ligand brought to a Pt atom bonded to nine Pt. In it Ni65 is bonded to C70, C72, C66, Pt61, Pt64 and Pt60; C68 is bonded to O69, Pt55, Pt56 and Pt60.", "eV": {"r²SCAN+rVV10": -3.77, "rev-vdW-DF2": -3.18, "RPBE": -1.59}, "agreement": "The slab's 2 methods with dispersion agree on the sign, and span 0.59 eV, or 16% of r²SCAN+rVV10's value. RPBE, without dispersion, has the same sign as r²SCAN+rVV10."}], "rate_constants": {"about": "log₁₀ of rates in s⁻¹ over one saddle at one site, by harmonic transition-state theory. Each takes its method's energies, and r²SCAN+rVV10's quantum vibrations of the atoms that the zero-point terms cover, with those under 50 cm⁻¹ raised to that. The spread is that of the methods with dispersion. It isn't the whole error, since tunnelling, other paths, anharmonic motion and the other atoms' entropy are left out. None is given where a barrier is too low for the theory, or from a molecule that the method binds by under 3kT. They haven't been checked against measurements, and aren't rates of growth or etching.", "tables": [{"of": "From the path's start over the saddle. The molecule can desorb instead, so this doesn't rank gases by how readily they react.", "rates": [{"celsius": 100, "log10_per_second": {"r²SCAN+rVV10": null, "rev-vdW-DF2": 12.0, "RPBE": null}}, {"celsius": 300, "log10_per_second": {"r²SCAN+rVV10": null, "rev-vdW-DF2": 12.2, "RPBE": null}}, {"celsius": 400, "log10_per_second": {"r²SCAN+rVV10": null, "rev-vdW-DF2": 12.2, "RPBE": null}}]}, {"of": "Backwards from the path's end over the saddle.", "rates": [{"celsius": 100, "log10_per_second": {"r²SCAN+rVV10": 8.2, "rev-vdW-DF2": 8.1, "RPBE": 7.5}, "spread_in_decades": 0.1}, {"celsius": 200, "log10_per_second": {"r²SCAN+rVV10": 9.1, "rev-vdW-DF2": 9.0, "RPBE": 8.5}, "spread_in_decades": 0.1}, {"celsius": 300, "log10_per_second": {"r²SCAN+rVV10": 9.7, "rev-vdW-DF2": 9.6, "RPBE": 9.2}, "spread_in_decades": 0.1}, {"celsius": 400, "log10_per_second": {"r²SCAN+rVV10": 10.1, "rev-vdW-DF2": 10.0, "RPBE": 9.7}, "spread_in_decades": 0.1}]}]}, "states": {"about": "All of these are r²SCAN+rVV10's, unless a key names another method. An atom's number is its place in the cell, and a bonded neighbour is any atom within about 1.3 times the sum of the covalent radii, which at a saddle can be a mere contact. Energies count from the surface before the step, with any arriving gas far away. An imaginary wavenumber is from DFT's curvature along a direction that the optimiser's model gave, so its size is a lower limit. Stiff vibrations are the harmonic ones above 1300 cm⁻¹, of the atoms around the reacting bonds alone. Where a molecule has no bound empty level, its LUMO is a state of its box. A d band's centre is taken from 10 eV below the Fermi level to 5 eV above. The dipole is the whole cell's, and is positive where its positive end is on top.", "in_order": [{"state": "the surface before the step", "is": "a minimum", "bonded_neighbours_Å": {"Pt60": "9 Pt at 2.77 to 2.79"}, "bader_charges_e": {"Pt60": -0.05}, "work_function_eV": 5.82, "d_band_centres_from_the_fermi_level_eV": {"Pt60": -2.43}, "dipole_e_Å": 0.0}, {"state": "the arriving gas", "is": "a molecule of NiC₄O₄", "lengths_Å": {"Ni65–C68": 1.79}, "stiff_vibrations_per_cm": [2095, 2095, 2096, 2170], "bonded_neighbours_Å": {"Ni65": "C68 1.79, C72 1.79, C66 1.79, C70 1.79", "C68": "O69 1.14, Ni65 1.79"}, "bader_charges_e": {"Ni65": 0.61, "C68": 1.03}, "homo_lumo_gap_eV": {"r²SCAN+rVV10": 4.83}}, {"state": "the path's start", "is": "a minimum", "energy_eV": -3.39, "lengths_Å": {"Ni65–C68": 2.02, "C68–Pt60": 3.76}, "stiff_vibrations_per_cm": [1920, 1921, 1937, 2150], "bonded_neighbours_Å": {"Pt60": "C70 1.93, Ni65 2.62, 9 Pt at 2.73 to 2.99", "Ni65": "C72 1.76, C70 2.01, C66 2.01, C68 2.02, Pt57 2.62, Pt60 2.62, Pt61 2.62", "C68": "O69 1.16, Pt57 1.92, Ni65 2.02"}, "bader_charges_e": {"Pt60": 0.03, "Ni65": 0.56, "C68": 0.97, "sum over the atoms from the gas": -0.01}, "work_function_eV": 5.71, "dipole_e_Å": 0.07, "other_bonds_since_the_reactants": "Pt57–Ni65, Pt57–C68, Pt60–Ni65, Pt60–C70, Pt61–Ni65 and Pt61–C66 formed"}, {"state": "the saddle", "is": "a saddle", "energy_eV": -3.36, "lengths_Å": {"Ni65–C68": 2.36, "C68–Pt60": 3.79}, "imaginary_wavenumber_per_cm": 97, "stiff_vibrations_per_cm": [1902, 1916, 2013, 2146], "bonded_neighbours_Å": {"Pt60": "C70 1.95, Ni65 2.56, 9 Pt at 2.72 to 3.03", "Ni65": "C72 1.75, C70 1.95, C66 1.95, Pt61 2.56, Pt60 2.56, Pt57 2.76", "C68": "O69 1.15, Pt57 1.86"}, "bader_charges_e": {"Pt60": 0.01, "Ni65": 0.55, "C68": 1.05, "sum over the atoms from the gas": 0.01}, "work_function_eV": 5.71, "dipole_e_Å": 0.07, "other_bonds_since_the_reactants": "Pt57–Ni65, Pt57–C68, Pt60–C70, Pt61–Ni65 and Pt61–C66 formed"}, {"state": "the path's end", "is": "a minimum", "energy_eV": -3.67, "lengths_Å": {"Ni65–C68": 3.85, "C68–Pt60": 3.64}, "stiff_vibrations_per_cm": [1917, 1932, 2100, 2130], "bonded_neighbours_Å": {"Pt60": "C70 1.96, Ni65 2.56, 9 Pt at 2.74 to 2.96", "Ni65": "C72 1.76, C66 1.93, C70 1.93, Pt64 2.50, Pt60 2.56, Pt61 2.56", "C68": "O69 1.14, Pt57 1.84"}, "bader_charges_e": {"Pt60": 0.03, "Ni65": 0.55, "C68": 1.13, "sum over the atoms from the gas": 0.1}, "work_function_eV": 5.73, "dipole_e_Å": 0.05, "other_bonds_since_the_reactants": "Pt57–C68, Pt60–Ni65, Pt60–C70, Pt61–Ni65, Pt61–C66 and Pt64–Ni65 formed"}]}, "structures": {"about": "Positions in Å of the reacting groups and the atoms that hold them, with the vacuum along +z. The slab is periodic in its plane, so two bonded atoms may be printed a cell apart. The minima and saddles are r²SCAN+rVV10's.", "the path's start": "Pt57 5.45 6.47 12.97; Pt60 6.94 3.88 12.97; Pt61 8.43 6.47 12.97; Pt64 9.77 3.98 12.78; Ni65 6.94 5.61 14.94; C66 8.69 6.60 14.87; O67 9.38 6.98 15.72; C68 5.19 6.62 14.87; O69 4.50 7.01 15.72; C70 6.96 3.60 14.87; O71 6.98 2.81 15.72; C72 6.93 5.62 16.70; O73 6.91 5.62 17.83", "the saddle": "Pt57 5.50 6.44 12.99; Pt60 6.95 3.86 12.96; Pt61 8.46 6.48 12.96; Pt64 9.77 3.98 12.78; Ni65 7.19 5.46 14.95; C66 8.67 6.72 14.89; O67 9.33 7.27 15.67; C68 5.15 6.64 14.81; O69 4.64 6.93 15.80; C70 6.85 3.55 14.89; O71 6.71 2.70 15.67; C72 7.09 5.52 16.70; O73 7.04 5.55 17.83", "the path's end": "Pt57 5.48 6.45 12.97; Pt60 6.88 3.93 12.98; Pt61 8.36 6.50 12.98; Pt64 9.80 3.96 12.76; Ni65 8.53 4.69 14.78; C66 8.45 6.61 14.93; O67 8.44 7.36 15.82; C68 5.20 6.61 14.78; O69 5.03 6.71 15.90; C70 6.83 3.79 14.93; O71 6.17 3.43 15.82; C72 9.28 4.25 16.31; O73 9.80 3.95 17.27"}, "notes_on_the_results": {"doubts": ["The program warned of the electronic state or energy of the lowest product (unconfirmed nonmagnetic state).", "The program warned of the electronic state or energy of the surface before the step (unconfirmed nonmagnetic state).", "The program warned of the electronic state or energy of the path's start (unconfirmed nonmagnetic state).", "The program warned of the electronic state or energy of the saddle (unconfirmed nonmagnetic state).", "The program warned of the electronic state or energy of the path's end (unconfirmed nonmagnetic state)."]}, "run_times": ["search for the step's paths with the learned potential PET-MAD and D3(BJ) (73 atoms): 1,826 s on 16 vCPUs (AMD EPYC).", "first guesses at the step's saddles with the learned potential PET-MAD and D3(BJ) (73 atoms): 294 s on 16 vCPUs (AMD EPYC).", "searches for saddles and their ends with a learned potential, and not DFT, 3 runs (73 atoms): 20 to 57 s each on one shared H100.", "turning groups about their bonds, with no energies: 3 s on 4 vCPUs (AMD EPYC).", "relaxations with a learned potential, and not DFT, 2 runs (73 atoms): 45 to 60 s each on one shared H100.", "checks of the proposed structures with the learned potential PET-MAD and D3(BJ), 2 runs (73 atoms): 16 to 96 s each on 8 vCPUs (AMD EPYC).", "r²SCAN+rVV10 relaxation in our DFT code, with the learned potential PET-MAD choosing the steps, 8 runs (64 to 73 atoms): 159 to 342 s each on 16 vCPUs (AMD EPYC, Intel Xeon).", "r²SCAN+rVV10 single point in our DFT code, with a search for lower electronic states, 11 runs (64 to 73 atoms): 1,938 to 3,496 s each on 16 vCPUs (AMD EPYC, Intel Xeon).", "r²SCAN+rVV10 relaxation of a molecule in our DFT code, with the learned potential PET-MAD choosing the steps (9 atoms): 88 s on 8 vCPUs (Intel Xeon).", "r²SCAN+rVV10 single point of a molecule in our DFT code, with a search for lower electronic states (9 atoms): 112 s on 8 vCPUs (AMD EPYC 9755).", "r²SCAN+rVV10 search for saddles and their ends in our DFT code, with the learned potential PET-MAD choosing the steps (73 atoms): 6,423 s on 16 vCPUs (AMD EPYC).", "search for the lowest product with the learned potential PET-MAD and D3(BJ) (73 atoms): 262 s on 16 vCPUs (AMD EPYC).", "rev-vdW-DF2 single point in our DFT code, with a search for lower electronic states, 2 runs (64 to 73 atoms): 528 to 654 s each on 16 vCPUs (AMD EPYC, Intel Xeon).", "RPBE single point in our DFT code, with a search for lower electronic states, 2 runs (64 to 73 atoms): 527 to 536 s each on 16 vCPUs (AMD EPYC).", "rev-vdW-DF2 single point of a molecule in our DFT code, with a search for lower electronic states (9 atoms): 79 s on 8 vCPUs (Intel Xeon).", "RPBE single point of a molecule in our DFT code, with a search for lower electronic states (9 atoms): 47 s on 8 vCPUs (Intel Xeon).", "rev-vdW-DF2 single points on 3 structures in our DFT code, with a search for lower electronic states (73 atoms): 2,199 s on 16 vCPUs (Intel Xeon).", "RPBE single points on 3 structures in our DFT code, with a search for lower electronic states (73 atoms): 1,489 s on 16 vCPUs (AMD EPYC).", "r²SCAN+rVV10 force constants by finite differences in our DFT code, 4 runs (64 to 73 atoms): 254 to 3,591 s each on 16 vCPUs (AMD EPYC, Intel Xeon, Intel Xeon 6975P-C).", "r²SCAN+rVV10 force constants by finite differences in our DFT code (9 atoms): 708 s on 8 vCPUs (Intel Xeon)."]}